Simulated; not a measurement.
{"formula": "Nd(SO4)(OH)", "space_group": "P2_1/c", "property": "point defect", "of": {"defect": "Cl on O's site", "site": ["O", "4e", 0.2363, 0.5852, 0.0413]}, "method": {"name": "r²SCAN supercell at one k-point, searched from several starting structures in PBEsol, corrected for its size, and set against HSE06's band edges", "program": "VASP 6.6.1, with our DFT code for the band edges and the permittivity, and pydefect 0.10.1 for the correction"}, "notes": ["Aligned by the mean electrostatic potential, HSE06's valence-band top lies 0.83 eV below r²SCAN's, and its conduction-band bottom 0.35 eV above r²SCAN's, whose gap is 6.21 eV with the supercell's settings. The 4f electrons of Nd are held in the core, so any band edge, level or trapping that they would bring is left out. Unless it is said below, a deep level stays put while those edges move, so its depth changes by that edge's shift.", "The competing phases have Nd only as trivalent, so a real phase with another valence could raise the defect's least cost.", "The remaining notes are on the crystal's structure and ground state.", "Nd is calculated as trivalent, with its 4f electrons held in the core, so their moment and levels are left out. Its PAW file is pslibrary's, regenerated with an added f projector that was set by agreement with VASP.", "The gap in r²SCAN is usually too narrow, but the 4f levels that are left out, above all Pr's and Tb's, can really lie inside a wide gap, and make the real one narrower still."], "caution": "Some of these results are doubtful; see the notes after them.", "values": {"host_band_gap_eV": 7.38, "stable_charges": [1, -1], "further_charges_may_be_stable": true, "transition_levels": [{"charges": "+1/-1", "above_valence_band_eV": 4.5, "below_conduction_band_eV": 2.88}], "formation_energy_with_fermi_level_at_valence_band_top_eV": {"+1": -1.72, "-1": 7.28}, "formation_energy_with_fermi_level_in_mid_gap_eV": 1.97, "growth_for_these_energies": {"favours_the_defect": "most", "chemical_potentials_from_elements_at_0_K_eV": {"Cl": -1.41, "O": -2.14}, "in_equilibrium_with": ["H₂ gas at 1000 K and 1 bar", "solid Nd(SO₄)Cl (structure by analogy)"]}}, "structure": {"cell": {"a": 4.491, "b": 12.491, "c": 7.043, "beta": 111.34}, "sites": [["Nd", "4e", 0.1642, 0.0644, 0.3019], ["H", "4e", 0.2101, 0.6543, 0.9742], ["S", "4e", 0.4052, 0.1455, 0.8869], ["O", "4e", 0.198, 0.0687, 0.9488], ["O", "4e", 0.2278, 0.2455, 0.8185], ["O", "4e", 0.2363, 0.5852, 0.0413], ["O", "4e", 0.3014, 0.6654, 0.4386], ["O", "4e", 0.4717, 0.0963, 0.7157]], "relaxed_in": "r²SCAN", "starting_structure": "a measured one from the Crystallography Open Database"}, "ground_state": {"method": "r²SCAN", "program": "our DFT code", "energy_above_hull_meV_per_atom": 0, "magnetic_order_without_4f_moments": "none"}, "notes_on_the_results": {"notes": ["Charges from +1 to −3 were calculated, in a supercell of 128 atoms whose images lie 9.6 Å apart. There, at one mean-value k-point, away from Γ, VASP relaxed 22 defect structures with PBEsol, and then, with r²SCAN, the best at each charge that the defect held. A relaxation stops, often at its first step in the second functional, once it is predicted to gain under 4 meV more in the first or 8 meV in the second, and that gain is counted. One that runs out of steps may have up to 50 meV left. The size correction (after Kumagai and Oba) uses a static permittivity of 7.7 to 10.5 by axis. Of three sites it is on the one that is lowest at a charge of +1, by 1.07 and 1.62 eV in PBEsol. Its other charges were started only there, and on another site its levels may differ. Of the five sites that O has, only three were calculated.", "The level (+1/−1) takes more than one electron at once (negative U), and there the charge 0 lies 1.56 eV higher.", "At a charge of +1, it has 1 H at 1.91 Å and 1 Nd at 2.72 Å, where O had 1 H at 0.97 Å and 1 Nd at 2.44 Å, and lies 0.4 Å off the site, and one H atom has moved 1.3 Å away from the defect's site. At a charge of −1, it has 3 Nd at 2.67 to 2.89 Å and 10 O at 2.69 to 3.23 Å, where O had 1 H at 0.97 Å, 3 Nd at 2.44 to 2.52 Å and 9 O at 2.60 to 3.36 Å (of which 1 H is now 4.03 Å away), and lies 0.4 Å off the site, and one H atom has moved 3.8 Å away from the defect's site. At a charge of −3, it has 3 Nd at 2.80 to 2.88 Å, 9 O at 2.83 to 3.15 Å and 1 S at 3.39 Å, where O had 1 H at 0.97 Å, 3 Nd at 2.44 to 2.52 Å, 7 O at 2.60 to 3.31 Å and 1 S at 3.41 Å (of which 1 H is now 3.63 Å away), and lies 0.5 Å off the site, and one H atom has moved 3.0 Å away from the defect's site.", "At a charge of −3 at least one starting structure didn't settle, or rearranged the whole cell, and is left out.", "At a charge of −3, but for the move of the conduction-band bottom to HSE06's, electrons are bound hardly more deeply than in the perfect crystal, if at all, and may lie on the host. So that charge isn't counted. Whether a charge more negative than −1 is stable isn't known, since that turns on an energy that this method can't give.", "These numbers aren't settled, and are only for information. With the Fermi level at the valence-band top, the formation energy came out at 14.31 eV at a charge of −2 and 19.57 eV at −3. Counted from the valence-band top, the runs put the level (−1/−3) at 6.14 eV.", "With the Fermi level at the valence-band top, the formation energy is 4.34 eV at a charge of 0. By these runs that charge is never stable.", "Cl₂, H₂ and O₂ are taken as no richer than at 1000 K and 1 bar, and all else is at 0 K. With the Fermi level less than 1.72 eV above the valence-band top, or less than 0.11 eV below the conduction-band bottom, its energy is below zero, so it would form until it had pushed the Fermi level back. The supercell's shape and volume were held, and the strain around this Cl reaches its images, so the formation energies may be too high or too low.", "Only the nearest neighbours are listed, so longer bonds may be left out. HSE06 often makes so wide a gap too narrow, by a few tenths of an eV or, in the widest, by over 2 eV, so levels may lie further from one edge or both than is given, and one just inside the true gap may be missed. The edges' error also passes into the formation energies of charged states, and of those with a shallow or localised carrier."], "on_the_method": {"known_error": "Twenty donors' levels were 0.15 eV from measured ones on average, but the seven deeper than 0.1 eV were 0.4 off and the worst 1.4; formation energies were 0.5 eV off for Schottky and Frenkel pairs, nearly all in halides, and a like calculation of neutral oxygen vacancies was 0.8 eV off."}}, "run_times": {"this_property": ["Our DFT code, r²SCAN single point (32 atoms, 24 k-points): 28 s on 4 vCPUs (Intel Xeon).", "Our DFT code, HSE06 single point with band energies (32 atoms, 12 k-points, bands at 4 k-points): 2.2 min on 16 vCPUs (Intel Xeon).", "Our DFT code, r²SCAN single point with band energies (32 atoms, 56 k-points, bands at 4 k-points): 10 s on 16 vCPUs (Intel Xeon).", "Our DFT code, r²SCAN DFPT Γ-point phonons, permittivity and Born charges with their ground state (32 atoms, 24 k-points): 18 min on 16 vCPUs (Intel Xeon).", "pydefect, finite-size charge corrections, 27 runs: 2 to 4 s each on 4 vCPUs, summing to 73 s.", "Its runs, timed or not, include those on the perfect crystal, and any on an element, but not those behind its hull of competing phases."]}}